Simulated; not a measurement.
{"formula": "Bi2Si3O9", "space_group": "P6_3/m", "property": "band gap under pressure", "method": {"name": "r²SCAN, from cells of slightly less and more volume with the shape and atoms relaxed, at 0 K", "program": "dft", "known_error": "In our tests of r²SCAN on nine mostly stiff crystals without moments, the gap's dE/d ln V was on average 1.0 eV from the measured one and its dE/dP 7 meV per GPa, though a soft crystal's error per GPa can be many times that."}, "notes": ["The slopes leave out spin–orbit coupling, which can change them.", "The remaining notes are on the crystal's structure and ground state.", "With spin–orbit coupling a gap in r²SCAN is usually too narrow, so it needn't be nearer the real one than the gap without."], "caution": "Some of these results are doubtful; see the notes after them.", "values": {"gap_slope_with_pressure_meV_per_GPa": null, "gap_slope_with_log_volume_eV": null, "least_direct_gap_slope_with_log_volume_eV": null, "hydrostatic_bulk_modulus_GPa": 57.6}, "structure": {"cell": {"a": 6.844, "c": 9.509}, "sites": [["Bi", "4f", "1/3", "2/3", 0.0253], ["Si", "6h", 0.2793, 0.0653, 0.25], ["O", "6h", 0.0565, 0.8102, 0.25], ["O", "12i", 0.0787, 0.6632, 0.6086]], "relaxed_in": "r²SCAN", "starting_structure": "a calculated one from the Materials Project"}, "ground_state": {"method": "r²SCAN", "program": "dft", "energy_above_hull_meV_per_atom": 3, "band_gap_eV": 4.3, "band_gap_with_spin_orbit_eV": 3.99, "magnetic_order": "none"}, "notes_on_the_results": {"notes": ["With 2% less and more volume (steps of 0.02 in ln V), and the shape and atoms relaxed, the pressure changes by +1.25 and −1.06 GPa, which is a bulk modulus of 57.6 GPa. Each 1% of volume changes a by 0.27% and c by 0.47%.", "The r²SCAN gap changes by −26 meV when squeezed and by +36 meV when stretched. Those make no single slope. The squeezed side alone gives a dE/d ln V of 1.31 eV and the stretched side 1.81, and neither counts as a result.", "The least direct gap changes by −26 meV when squeezed and by +36 meV when stretched. Those make no single slope. The squeezed side alone gives a dE/d ln V of 1.31 eV and the stretched side 1.81, and neither counts as a result.", "The remaining notes are on the crystal's structure and ground state.", "Without spin–orbit coupling, a wide gap in r²SCAN of an oxide of Bi is typically within about 10% of the measured edge of absorption."]}, "run_times": {"this_property": ["r²SCAN relaxation in a fixed cell, 5 runs (28 atoms, 144 k-points): from 12 s (1 step) to 31 s (6 steps) on 16 vCPUs (AMD EPYC), summing to 1.8 min.", "r²SCAN single point with band energies, 3 runs (28 atoms, 48 k-points, bands at 42 k-points): 6 to 7 s each on 16 vCPUs (AMD EPYC), summing to 19 s.", "Together these used 34 vCPU-minutes."]}}